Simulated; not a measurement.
{"formula": "Mg4MnSe5", "space_group": "C2/m", "property": "orbital make-up of the electronic states", "method": {"name": "r²SCAN, with Löwdin's projections of the states", "program": "our DFT code", "known_error": "In our tests on 61 crystals, our DFT code and VASP agreed within 0.05 eV on a centre and 1 point on a share nine times in ten, but another choice of orbitals often changes a share by 10 to 60% of itself, and typically moves a centre by 0.1 eV, or by 0.3 for an early metal's d and 0.7 for a metal's p."}, "notes": ["Our DFT code projects the states on free atoms' orbitals, made orthogonal by Löwdin's method, and our own script averages over energy, so counts and shares are approximate.", "A shell's centre is the mean energy of the middle 80% of its filled states, over all its element's atoms, and its marks are the means around their 10% and 90% points. Its count includes its share of the bonds, so a formally empty shell has one too.", "Energies are from the valence-band top, and states are counted down to −12 eV, or −17 for Se 4p. A shell may have gaps between its marks, so its centre is a mean and needn't be a level. Weight in a distant band can pull a mark far out, and the centre too.", "The shares of the highest filled and the lowest empty state are means over any states that are degenerate with them. Those within 0.3 eV can differ, since a flatter band nearby can outweigh that state.", "These states are calculated without spin–orbit coupling, which would split Se 4p.", "The remaining notes are on the crystal's structure and ground state.", "A non-collinear magnetic order, of which none was calculated, may be lower.", "r²SCAN can choose the wrong magnetic order, or give one to a crystal that really has none."], "caution": "Some of these results are doubtful; see the notes after them.", "structure": {"cell": {"a": 12.82, "b": 3.867, "c": 9.47, "beta": 119.5}, "sites": [["Mg", "4i", 0.2003, 0, 0.8001], ["Mg", "4i", 0.4003, 0, 0.6006], ["Mn", "2a", 0, 0, 0], ["Se", "2c", 0, 0, 0.5], ["Se", "4i", 0.1996, 0, 0.2994], ["Se", "4i", 0.4004, 0, 0.0995]], "relaxed_in": "r²SCAN", "starting_structure": "a calculated one from the Alexandria database"}, "values": {"filled_shells": {"Mn 3d": {"electrons_per_atom": 5.3, "centre_eV": -2.89, "lower_mark_eV": -4.1, "upper_mark_eV": -1.1}, "Se 4p": {"electrons_per_atom": 5.4, "centre_eV": -2.64, "lower_mark_eV": -4.6, "upper_mark_eV": -0.9}}, "shares_within_0.3_eV_of_the_valence_band_top_percent": {"Se 4p": 74, "Mn 3d": 22, "the rest": 4}, "shares_within_0.3_eV_of_the_conduction_band_bottom_percent": {"Mn 3d": 5, "Se 4p": 4, "the rest": 91}, "shares_of_the_highest_filled_state_percent": {"Se 4p": 75, "Mn 3d": 22, "the rest": 3}, "shares_of_the_lowest_empty_state_percent": {"Mn 3d": 1, "Se 4p": 1, "the rest": 98}}, "ground_state": {"method": "r²SCAN", "program": "our DFT code", "energy_above_hull_meV_per_atom": 22, "magnetic_order": "antiferromagnetic"}, "notes_on_the_results": {"notes": ["The rest of the states lies in shells that aren't named, such as most elements' outer s, or in no orbital, as between the atoms. At the conduction-band bottom it is so large that the named shells are a poor description. Most metals' empty p shells aren't projected on, so their neighbours' counts and shares take in part of that weight.", "The remaining notes are on the crystal's structure and ground state.", "Another structure of this formula, one built by analogy with a form of Zn₄MnSe₅, in space group Cm, lies 14 meV per atom below the crystal.", "Without a U, the gap in r²SCAN of a compound with moments on an open d shell can be several times too narrow."]}, "run_times": {"this_property": ["Our DFT code, r²SCAN single point with density of states (20 atoms, 48 k-points, 504-point k-mesh for the density of states, spin-polarised): 1.9 min on 16 vCPUs (AMD EPYC)."]}}